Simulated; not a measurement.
{"formula": "LiCdInO3", "space_group": "P2_1/m", "property": "spin–orbit splittings at the band edges", "method": {"name": "r²SCAN with spin–orbit coupling", "program": "dft", "known_error": "In our tests on 11 semiconductors with no atom heavier than tellurium, r²SCAN's split-off energies were typically 5% under the measured ones (in Carrier and Wei, arXiv:cond-mat/0403409), while its gaps are usually too narrow, and its spin splittings have had only one test against measurement (Sakano et al., arXiv:1205.3005)."}, "notes": ["The bands, and so the gap, were made self-consistent with spin–orbit coupling, with no atom moved.", "The crystal has an inversion, which with time reversal keeps every level twofold, so no band's spins are split.", "Coordinates of k are in the reciprocal axes of the conventional cell.", "The remaining notes are on the crystal's structure and ground state.", "The gap of an oxide of Zn, Cd, In or tetravalent Sn in r²SCAN is often half the real one."], "values": {"r²SCAN_gap_without_the_coupling_eV": 1.64, "r²SCAN_gap_with_the_coupling_eV": 1.64, "valence_top_at": "near k = (0.11, 0, 0.23)", "conduction_bottom_at": "Γ", "valence_spin_splitting_meV": 0, "valence_spin_splitting_coefficient_α_eV_Å": 0, "conduction_spin_splitting_meV": 0, "conduction_spin_splitting_coefficient_α_eV_Å": 0}, "structure": {"cell": {"a": 5.904, "b": 3.181, "c": 7.692, "beta": 94.58}, "sites": [["Li", "2e", 0.2059, 0.25, 0.0201], ["Cd", "2e", 0.5859, 0.25, 0.2951], ["In", "2e", 0.9183, 0.25, 0.6755], ["O", "2e", 0.2175, 0.25, 0.5095], ["O", "2e", 0.6344, 0.25, 0.8256], ["O", "2e", 0.9207, 0.25, 0.168]], "relaxed_in": "r²SCAN", "starting_structure": "a calculated one from the Alexandria database"}, "ground_state": {"method": "r²SCAN", "program": "dft", "energy_above_hull_meV_per_atom": 52, "magnetic_order": "none"}, "notes_on_the_results": {"notes": ["Without the coupling, neither edge is a threefold level that lies clear of the other bands, so no split-off energy is given."]}, "run_times": {"this_property": ["r²SCAN+SOC single point with band energies (12 atoms, 60 k-points, with a search for the band edges over many further k-points): 15 s on 16 vCPUs (Intel Xeon)."]}}